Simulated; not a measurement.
{"formula": "Ga2SeS2", "space_group": "Cc", "property": "electric field gradients and quadrupole couplings", "method": {"name": "r²SCAN", "program": "dft", "known_error": "In our tests on 74 crystals, 83 quadrupole couplings of various elements lay typically 10% from the measured ones, and within 25% four times in five, though small ones can be far off."}, "notes": ["The gradients are for atoms at rest. Vzz is the tensor's principal value of largest size. A coupling is the size of eQVzz/h, for the isotope's tabulated quadrupole moment Q (Stone, IAEA, INDC(NDS)-0833, 2021). A site's number counts its element's sites in the structure's order.", "The remaining notes are on the crystal's structure and ground state.", "The gap in r²SCAN is typically 20 to 30% too narrow, by our tests."], "values": {"sites": {"Ga1": {"Vzz_1e21_V_per_m2": -5.23, "asymmetry": 0.15, "Vzz_axis": "towards a neighbouring Se", "isotope": "69Ga", "quadrupole_coupling_size_MHz": 21.6, "highest_NQR_line_MHz": 10.9}, "Ga2": {"Vzz_1e21_V_per_m2": -4.78, "asymmetry": 0.52, "Vzz_axis": "towards a neighbouring Se", "isotope": "69Ga", "quadrupole_coupling_size_MHz": 19.8, "highest_NQR_line_MHz": 10.3}, "Se": {"Vzz_1e21_V_per_m2": -34.5, "asymmetry": 0.41}, "S1": {"Vzz_1e21_V_per_m2": -10.9, "asymmetry": 0.08, "isotope": "33S", "quadrupole_coupling_size_MHz": 18.2, "highest_NQR_line_MHz": 9.13}, "S2": {"Vzz_1e21_V_per_m2": -10.6, "asymmetry": 0.15, "isotope": "33S", "quadrupole_coupling_size_MHz": 17.8, "highest_NQR_line_MHz": 8.92}}}, "structure": {"cell": {"a": 11.419, "b": 6.621, "c": 7.08, "beta": 120.85}, "sites": [["Ga", "4a", 0, 0.0682, 0], ["Ga", "4a", 0.1609, 0.4087, 0.4872], ["Se", "4a", 0.2105, 0.0923, 0.6526], ["S", "4a", 0.0343, 0.4093, 0.1055], ["S", "4a", 0.3655, 0.4172, 0.1183]], "relaxed_in": "r²SCAN", "starting_structure": "a calculated one from the Open Quantum Materials Database"}, "ground_state": {"method": "r²SCAN", "program": "dft", "energy_above_hull_meV_per_atom": 13, "magnetic_order": "none"}, "notes_on_the_results": {"notes": ["By Löwdin's projections, Ga1's p orbital along the axis of Vzz holds 0.59 electrons, and the two across it 0.53 each on average; Ga2's p orbital along the axis of Vzz holds 0.58 electrons, and the two across it 0.54 each on average. These counts move charge from anions to cations, so they compare only between sites with like neighbours, and to about 0.03 electron. In our tests an imbalance of under 0.2 electron followed the gradient poorly.", "The remaining notes are on the crystal's structure and ground state.", "The crystal lies 13 meV per atom above another structure of this formula, one built by analogy with a form of Ga₂TeS₂, in space group I4_1md."]}, "run_times": {"this_property": ["r²SCAN single point with electric field gradients (10 atoms, 180 k-points): 16 s on 4 vCPUs (AMD EPYC).", "r²SCAN single point (10 atoms, 180 k-points): 20 s on 4 vCPUs (AMD EPYC).", "Together these used 2.4 vCPU-minutes."]}}